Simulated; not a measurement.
{"formula": "Pd2O3", "space_group": "Cmmm", "property": "a calculation that gave no result", "of": {"calculation": "magnetocrystalline anisotropy", "settings": {"functional": "r2SCAN", "self-consistent": false}}, "method": {"name": "magnetocrystalline anisotropy, for the crystal as relaxed in r²SCAN", "program": "dft"}, "notes": ["The remaining notes are on the crystal's structure and ground state.", "Without a U, r²SCAN can turn an insulating oxide or halide with moments into a metal.", "r²SCAN can give a metal moments that are too large, or that the real one lacks, and can choose the wrong order."], "caution": "The crystal's structure or ground state is in some doubt; see the notes after the results.", "structure": {"cell": {"a": 7.366, "b": 10.049, "c": 3.07}, "sites": [["Pd", "2a", 0, 0, 0], ["Pd", "2b", 0.5, 0, 0], ["Pd", "4f", 0.25, 0.25, 0.5], ["O", "4j", 0, 0.1411, 0.5], ["O", "8p", 0.1993, 0.3716, 0]], "relaxed_in": "r²SCAN", "starting_structure": "a calculated one from the Open Quantum Materials Database"}, "ground_state": {"method": "r²SCAN", "program": "dft", "energy_above_hull_meV_per_atom": 0, "magnetic_order": "ferromagnetic", "kind_of_order_is_decided_in_this_method": false}, "notes_on_the_results": {"notes": ["The anisotropy is not settled, since the spins' response to spin–orbit coupling could not be solved.", "The remaining notes are on the crystal's structure and ground state.", "The magnetic order is undecided, since the lowest states are too close to rank with confidence."]}, "run_times": {"this_calculation": ["r²SCAN single point with force-theorem magnetic anisotropy, stopped by an error (10 atoms, 432 k-points, spin-polarised): 33 s on 16 vCPUs (AMD EPYC)."]}}